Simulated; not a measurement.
{"formula": "Y3BiO7", "space_group": "P-1", "property": "point defect", "of": {"defect": "W on Bi's site", "site": ["Bi", "1a", 0, 0, 0]}, "method": {"name": "r²SCAN supercell at one k-point, searched from several starting structures in PBEsol, relaxed in VASP, given its energies by single points in our DFT code, corrected for its size, and set against HSE06's band edges", "program": "VASP 6.6.1 for the supercells' structures, with our DFT code for their energies, our DFT code for the band edges and the permittivity, and pydefect 0.10.1 for the correction", "known_error": "Twenty donors' levels were 0.15 eV from measured ones on average, but the seven deeper than 0.1 eV were 0.4 off and the worst 1.4; formation energies were 0.5 eV off for Schottky and Frenkel pairs, nearly all in halides, and a like calculation of neutral oxygen vacancies was 0.8 eV off. All those tests but the oxygen vacancies' had VASP's energies for the supercells, and not our DFT code's. The cells weren't relaxed again in our DFT code, which would usually change the energies only slightly."}, "notes": ["Charges from +1 to −1 were calculated, in a supercell of 66 atoms whose images lie 9.9 Å apart. There, at one mean-value k-point, away from Γ, VASP relaxed twelve defect structures with PBEsol, and then, with r²SCAN, the best at each charge that the defect held. A relaxation stops, often at its first step in the second functional, once it is predicted to gain under 4 meV more in the first or 8 meV in the second, and that gain is counted. One that runs out of steps may have up to 50 meV left. The size correction (after Kumagai and Oba) uses a static permittivity of 15 to 21 by axis. Of two sites it is on the one that is lowest at a charge of +1, by 0.40 eV in PBEsol. Its other charges were started only there, and on another site its levels may differ.", "Where W has a partly filled d or f shell, its levels are less sure, since r²SCAN misplaces such a shell.", "Each charge's spin was chosen at a k-point that splits degenerate levels, and in PBEsol unless another came close there, so a higher one may be the true one. Only the nearest neighbours are listed, so longer bonds may be left out. In such a compound of Bi, HSE06's gap may be too wide as well as too narrow, and the levels' depths err with it. The edges' error also passes into the formation energies of charged states, and of those with a shallow or localised carrier.", "Spin–orbit coupling is left out, though it is strong in the 5d shell of W, so any level or spin that involves that shell is less sure.", "The remaining notes are on the crystal's structure and ground state.", "The gap in r²SCAN is typically 20 to 30% too narrow, by our tests."], "caution": "Some of these results are doubtful; see the notes after them.", "values": {"host_band_gap_eV": 3.05, "stable_charges": null, "transition_levels": [{"charges": "+1/0", "above_valence_band_eV": null, "below_conduction_band_eV": null}], "formation_energy_with_fermi_level_at_valence_band_top_eV": {"+1": -1.42, "0": null}, "formation_energy_with_fermi_level_in_mid_gap_eV": 0.11, "growth_for_these_energies": {"chemical_potentials_from_elements_at_0_K_eV": {"W": -8.99, "Bi": -2.38}, "in_equilibrium_with": ["solid Y₂O₃ from the Materials Project", "solid Y₃Bi₅O₁₂ (structure by analogy)", "solid Y₆WO₁₂ from the Materials Project"]}}, "structure": {"cell": {"a": 6.497, "b": 6.488, "c": 7.643, "alpha": 73.1, "beta": 89.69, "gamma": 81.3}, "sites": [["Y", "2i", 0.2651, 0.4768, 0.3869], ["Y", "2i", 0.271, 0.4629, 0.8827], ["Y", "2i", 0.462, 0.9944, 0.2516], ["Bi", "1a", 0, 0, 0], ["Bi", "1b", 0, 0, 0.5], ["O", "2i", 0.0672, 0.6517, 0.6206], ["O", "2i", 0.0741, 0.6708, 0.0366], ["O", "2i", 0.1209, 0.9013, 0.2754], ["O", "2i", 0.2964, 0.0712, 0.5145], ["O", "2i", 0.2996, 0.0759, 0.9517], ["O", "2i", 0.4436, 0.3515, 0.1671], ["O", "2i", 0.4545, 0.3624, 0.6555]], "relaxed_in": "r²SCAN", "starting_structure": "a guess, made by putting other elements into another crystal's structure, and relaxing or resizing it with learned potentials"}, "ground_state": {"method": "r²SCAN", "program": "our DFT code", "energy_above_hull_meV_per_atom": 0, "magnetic_order": "none"}, "notes_on_the_results": {"notes": ["Aligned by the mean electrostatic potential, HSE06's valence-band top lies 0.74 eV below r²SCAN's, and its conduction-band bottom 0.25 eV above r²SCAN's, whose gap is 2.05 eV with the supercell's settings. These values leave out spin–orbit coupling, which widens the ground state's gap by 0.04 eV. Unless it is said below, a deep level stays put while those edges move, so its depth changes by that edge's shift.", "The formation energies and levels are from single points in our DFT code with r²SCAN, at the same k-point, on the structures that VASP relaxed: the perfect cell's and the defect's at charges of +1, 0 and −1. The elements' energies are our DFT code's too, as the chemical potentials are. The structures, the spins, the orbitals that decide which states count and the trapped electron's binding are VASP's. So are r²SCAN's own gap and band edges above.", "The level (+1/0) isn't settled: at a charge of 0, the search for a trapped electron found only one that has at most a quarter of its orbital on any one atom, and whose depth this method can't give. Such a carrier can still be a small polaron that one atom shares with its neighbours. By r²SCAN or r²SCAN+rVV10, with the self-interaction taken out, most that we examined had over two thirds of their orbital on seven atoms.", "At a charge of +1, it has 6 O at 1.86 to 1.99 Å, where Bi had 6 O at 2.05 to 2.13 Å. At a charge of −1, it has 6 O at 1.85 to 2.06 Å, where Bi had 6 O at 2.05 to 2.13 Å, and one O atom has moved 0.9 Å off its site.", "By these energies the crystal can't form from O₂ at 1000 K and 1 bar (−1.10 eV for O), so the growth that needs the least of that gas is taken, whether or not it is the best.", "These further numbers aren't settled. A state at a charge of 0 isn't counted, since a carrier might trap itself more deeply. If it is counted, then by r²SCAN's own states, at +1, 0 and −1, the metastable (+1/0) lies 0.64 eV below the conduction-band bottom. At a charge of 0 the search for a trapped electron found one that is bound by 0.96 eV, but only 22% of it lies on its leading atom. The distortion that traps the electron costs 0.90 eV, so that its light would peak at 1.18 eV.", "At a charge of −1, but for the move of the conduction-band bottom to HSE06's, electrons are bound hardly more deeply than in the perfect crystal, if at all, and may lie on the host. So that charge isn't counted. Whether a charge more negative than 0 is stable isn't known, since that turns on an energy that this method can't give.", "These numbers aren't settled, and are only for information. The charges that came out stable are +1 and −1. With the Fermi level at the valence-band top, the formation energy came out at 1.60 eV or less at a charge of 0 and 3.01 eV at −1. A bound isn't a run's energy, but that of the next charge with a weakly bound carrier added. Counted from the valence-band top, the runs put the level (+1/−1) at 2.21 eV.", "With the Fermi level less than 1.42 eV above the valence-band top its energy is below zero, so it would form until it had pushed the Fermi level back.", "The remaining notes are on the crystal's structure and ground state.", "Learned potentials relaxed some other structures of this formula and put them higher, and DFT didn't calculate them, so one may still be lower."]}, "run_times": {"this_property": ["Our DFT code, r²SCAN single point (22 atoms, 36 k-points): 11 s on 4 vCPUs (AMD EPYC).", "Our DFT code, HSE06 single point with band energies (22 atoms, 36 k-points, bands at 1 k-point): 3.3 min on 16 vCPUs (AMD EPYC).", "Our DFT code, r²SCAN single point with band energies (22 atoms, 75 k-points, bands at 4 k-points): 8 s on 16 vCPUs (AMD EPYC).", "Our DFT code, r²SCAN DFPT Γ-point phonons, permittivity and Born charges with their ground state (22 atoms, 60 k-points, further k-points of its own for the field's response): 93 s on 16 vCPUs (AMD EPYC).", "pydefect, finite-size charge corrections, 15 runs: 2 to 4 s each on 4 vCPUs (AMD EPYC), summing to 40 s.", "Our DFT code, r²SCAN single point, 4 runs (66 atoms, 1 k-point): from 39 s (spin-polarised) to 59 s (charged cell) on 4 vCPUs (Intel Xeon), summing to 3.1 min.", "Its runs, timed or not, include those on the perfect crystal, and any on an element, but not those behind its hull of competing phases."]}}